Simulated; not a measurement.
{"material": "amorphous Si₈₆Y₁₄ oxynitride with 72% N", "nominal_atomic_percent": {"N": 42.24, "O": 16.43, "Si": 35.55, "Y": 5.79}, "how_its_cells_were_made": "The learned potential PET-MAD-S 1.6 cooled 6 melts of about 103 atoms (starting temperature 3500 to 4200 K) at 77 to 93 K/ps, with its pressure corrected to DFT's, to 45% of their starting temperature, and then to 300 K in a few ps. VASP, in r²SCAN+rVV10 without spin, then relaxed each glass's atoms and volume at 0 K. Springs kept the hot anions from pairing. So fast a quench leaves more disorder than a real glass has, and the composition may really crystallise or unmix.", "cell": "Number 1 of 6. One cell's values scatter about the glass's.", "atoms_in_the_cell": {"N": 42, "O": 16, "Si": 35, "Y": 6}, "structure": {"method": "A learned potential's quench, last relaxed in r²SCAN+rVV10 by our DFT code.", "cubic_cell_side_angstrom": 10.581, "positions_angstrom": {"N": [[3.36, 7.17, 4.88], [6.47, 5.94, 1.01], [10.23, 4.36, 8.05], [4.64, 1.33, 2.46], [1.89, 3.93, 1.94], [1.9, 0.99, 8.91], [5.82, 4.58, 9.18], [5.62, 8.64, 5.79], [1.5, 5.71, 6.65], [5.16, 0.64, 6.71], [3.68, 9.86, 4.39], [3.08, 9.21, 6.73], [5.54, 4.5, 3.19], [9.26, 5.76, 5.71], [3.36, 2.99, 7.11], [5.13, 3.51, 0.75], [3.75, 5.96, 0.1], [1.16, 3.09, 4.74], [8.51, 5.66, 9.83], [10.56, 9.45, 2.23], [4.3, 6.91, 7.59], [6.9, 10.5, 8.9], [3.46, 4.64, 4.99], [8.31, 8.02, 1.35], [1.17, 5.7, 3.83], [2.2, 7.83, 9.1], [1.1, 5.64, 10.12], [6.07, 9.82, 1.0], [0.04, 8.54, 10.45], [6.1, 7.52, 3.09], [2.0, 7.42, 1.51], [7.04, 2.09, 2.52], [6.94, 9.88, 3.37], [8.8, 0.18, 0.31], [5.97, 3.21, 5.6], [2.55, 3.37, 9.83], [6.03, 5.99, 5.43], [9.5, 1.48, 8.41], [3.64, 1.93, 4.89], [7.43, 2.34, 10.05], [4.66, 9.44, 8.96], [4.69, 1.78, 9.15]], "O": [[10.38, 3.73, 0.07], [10.15, 0.94, 4.05], [8.04, 5.6, 3.29], [0.37, 1.46, 1.49], [6.8, 7.84, 9.79], [9.36, 2.64, 5.96], [0.78, 1.06, 6.47], [7.79, 3.73, 7.71], [2.02, 0.77, 3.08], [7.4, 6.37, 7.57], [10.29, 7.05, 8.06], [9.84, 3.63, 3.02], [2.35, 9.97, 0.82], [0.18, 9.62, 8.0], [7.98, 7.88, 5.09], [1.01, 8.52, 4.76]], "Si": [[4.46, 9.88, 5.95], [9.25, 3.0, 7.64], [1.26, 8.86, 1.13], [4.81, 7.12, 6.02], [5.32, 0.37, 8.39], [7.67, 6.85, 0.19], [5.21, 4.55, 4.92], [6.12, 9.31, 9.89], [0.5, 0.64, 8.06], [2.23, 5.89, 5.19], [4.78, 2.19, 6.15], [2.55, 8.7, 5.13], [0.51, 8.28, 8.83], [1.47, 4.11, 0.3], [6.83, 8.7, 2.04], [10.12, 5.05, 9.63], [9.43, 9.32, 0.82], [3.56, 8.36, 8.16], [7.71, 6.45, 5.97], [0.44, 0.45, 2.74], [6.57, 5.9, 2.71], [6.24, 0.51, 2.31], [10.44, 5.75, 6.99], [0.82, 4.07, 3.3], [5.21, 5.15, 0.13], [0.1, 1.87, 5.28], [2.99, 2.22, 8.65], [2.68, 3.16, 5.48], [3.51, 0.79, 3.69], [6.6, 8.57, 4.44], [2.31, 6.83, 10.53], [7.35, 5.07, 8.55], [5.86, 2.89, 9.86], [5.55, 2.93, 2.28], [8.17, 0.9, 9.49]], "Y": [[10.05, 7.27, 3.84], [8.98, 2.37, 1.19], [2.59, 1.43, 0.75], [3.2, 5.9, 2.55], [8.06, 3.66, 4.37], [3.04, 5.2, 8.29]]}}, "density": {"method": "The volume that VASP's r²SCAN+rVV10 gave after the learned potential's quench.", "known_error": "It was 4% from the measured density (root mean square) in 45 oxide glasses and dense films.", "g_per_cm3": 3.31}, "thermal_conductivity": {"method": "Calculated by the harmonic theory of Allen and Feldman, in r²SCAN+rVV10 without spin, by our plane-wave PAW DFT code. That relaxed the cell's atoms again at its volume, to 0.003 eV/Å, and found its force constants by perturbation theory, at 500 eV and Γ. They were interpolated to 4×4×4 wavevectors, with the long-ranged forces of the Born charges. A mode's diffusivity sums its couplings to the others by the heat flux, and we gave that sum's delta function a Gaussian's standard deviation of 1.7 meV, which is four spacings of the lower half of the modes. The modes have Bose–Einstein statistics, and the structure is frozen at every temperature. Anharmonicity, the long free paths of sound waves, any electrons' heat and a film's interfaces are left out.", "known_error": "It usually reads low, and it failed its check on films. For about 55 bulk oxide glasses at room temperature, it gave a median 0.8 of the measured value, and 0.65 to 1.1 for eight in ten. About a quarter of those were measured as diffusivities, which we multiplied by our own heat capacities. For 19 oxide and nitride films the median was 0.8 too, but that range was 0.5 to 1.6, and it predicted the changes between one laboratory's films no better than assuming none. In–Zn and In–Ga–Zn oxides read 0.45 to 0.75, and no oxide of Hf or Zr could be checked. Other temperatures are nearly unchecked, and the cold values can be much lower still, as Si₃N₄'s was at 100 K.", "at_300_k_w_per_m_k": 1.05, "along_x_y_and_z_at_300_k_w_per_m_k": [0.952, 1.19, 1.01], "by_temperature_w_per_m_k": {"100 K": 0.396, "150 K": 0.629, "200 K": 0.809, "250 K": 0.946, "300 K": 1.05, "400 K": 1.19, "500 K": 1.28, "600 K": 1.34}}, "dielectric_response": {"method": "Perturbation theory in r²SCAN+rVV10 by our DFT code, on a shifted 2×2×2 mesh, with the ions' part from the harmonic modes at Γ. One soft mode can dominate that part in a cell.", "known_error": "These weren't themselves checked against measurements. In 356 oxide cells both constants were a median 2% above those of a method in VASP, whose static constant erred by about 25% against measured oxides. That one was 1.6 to 1.8 times too high for five of nine films with much La or Zr, and only 0.4 to 0.6 of the four highest measured constants, those of Nb₂O₅, SrTa₂O₆, LaLuO₃ and a bismuth borate.", "electronic_dielectric_constant": 3.8, "static_dielectric_constant": 9.2, "mean_born_charges_e": {"N": -2.43, "O": -2.05, "Si": 3.21, "Y": 3.75}}, "run_times": ["r²SCAN+rVV10 relaxation, perturbation theory with a field and Allen–Feldman sums in our DFT code (99 atoms): 346 s on 16 vCPUs (AMD EPYC)."]}